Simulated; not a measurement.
{"title": "H₂O(g) → OH* + H*, at two bonded surface atoms (bare Si and bare C) on otherwise H-covered 4H-SiC(11-20)", "sort": "dissociative adsorption", "process": "epitaxy on 4H-SiC from the vapour, or its doping, pretreatment or contamination", "equation": "H₂O(g) → OH* + H*", "surface": "H-covered 4H-SiC(11-20): the unreconstructed a-plane. Each dangling bond bears H, except at the reacting site. The site is two bonded surface atoms (Si and C), which are bare. What it costs to uncover a site isn't counted. In the equation, * marks a group on the surface.", "molecules": ["water"], "series": [{"series": "dissociative adsorption, as the face changes (reaction: H₂O(g) → OH* + H*; crystal: 4H-SiC; cover of the other sites: H)", "what_changes": "the face", "here": "(11-20), at two bonded surface atoms (bare Si and bare C)"}, {"series": "dissociative adsorption, as the reaction changes (crystal: 4H-SiC; face: (11-20); cover of the other sites: H; at two bonded surface atoms (bare Si and bare C))", "what_changes": "the reaction", "here": "H₂O(g) → OH* + H*"}], "method": {"slab": "The slab has 5 atomic layers, and was built at the bulk's r²SCAN+rVV10 lattice constants. Its lowest layer is held, as is the underside's ending of H. The top's reconstruction and cover were chosen, and weren't tested against others. For this record DFT relaxed all but the 32 held atoms of the slab's 110 (Si₄₀C₄₀H₃₀), in a periodic cell of 10.65 by 10.07 Å at 90° (1.07 nm²) that is 25 Å high.", "dft": "Plane-wave PAW DFT in our DFT code, with a cutoff of 540 eV (around which the plane waves fade out), a 2×2 mesh of k-points shifted from Γ by 0.5 and 0.5 of a step, Gaussian smearing of 0.02 eV and a dipole correction. Each gas is one molecule in a box, at the same cutoff. Structures were converged on r²SCAN+rVV10's own forces, to 0.03 eV/Å unless a doubt says otherwise, by our optimiser, in which a learned potential only chooses the next point. Each energy is then a single point with a search for lower electronic states, magnetic ones included. The values in HSE06-D3(BJ), rev-vdW-DF2, RPBE and ωB97M-V are such single points on r²SCAN+rVV10's structures, and not those methods' own minima or saddles. RPBE has no dispersion term, so can put a state that dispersion binds, as it does a large adsorbed molecule, far too high.", "search": "Paths were searched with the potential PET-MAD (PET-MAD-S 1.6, learned from r²SCAN without spin), with D3(BJ) added. From 2 choices of reacting atoms it relaxed 99 poses with the bonds half made, tried to climb from 16 of them to saddles, and drove the bonds from 10 other starts, and found 10 paths, repeats included. The choices were of these sorts: OH goes to the Si atom and H to the C atom; OH goes to the C atom and H to the Si atom. 2 of the lowest paths were then tried in DFT. The record gives one that runs downhill from the gas if there is one, and otherwise the lowest, preferring those without side reactions. Each saddle has a negative curvature in DFT, and was followed down on both sides. A lower path, or another reaction altogether, may exist. Any barrier between the gas and the path's start wasn't searched for in DFT.", "zero_point_terms": "They are harmonic, from the vibrations of 14 atoms at and around the reacting bonds, with all the others held. Each is for r²SCAN+rVV10's own states, and needn't suit a method whose value is between others.", "warnings": "The optimiser's points go through the program's interface for dynamics, which can warn of a trajectory's energy whenever the search jumps to an unrelated structure. A real change of electronic state at a given structure shows against its single point, and is then listed as a doubt."}, "known_errors": ["This sort of step missed our check against measurements. Against 3 measured activation energies of hydrides' and HCl's sticking on Si(001) and Ge(001), with zero-point terms added and the lowest of our mechanisms for each, r²SCAN+rVV10 was off by 0.33 eV on average (98% of their mean size), and too low in each. On the same structures the error was 0.26 eV (77%) in HSE06-D3(BJ), 0.21 eV (62%) in rev-vdW-DF2, 0.19 eV (57%) in RPBE. An apparent activation energy of sticking is only a rough measure of the saddle's energy from the gas.", "In 94 random steps of this kind, a second search with two to four times the tries found a path more than 0.1 eV lower, or one with no barrier, in 6, where barriers averaged 1.0 eV. Six slower ones hadn't ended, and neither search can find a mechanism that wasn't among its routes.", "On our structures, mostly of non-metals, VASP's single points repeated 133 of r²SCAN+rVV10's barriers to 0.008 eV on average (1% of their mean size), and 159 reaction energies to 0.012 eV (1%). A finer k-mesh moved such values by under 0.01 eV on average (under 1%), and by 0.17 eV at most.", "Energies are electronic ones, extrapolated to no smearing, with no zero-point, thermal or entropy terms and no spin–orbit coupling. They hold for this slab and coverage, and the slab's size wasn't varied for this case."], "reacting_bonds": {"site_and_mechanism": "OH goes to the Si atom and H to the C atom", "bonds_to_form": ["O111–Si9", "H112–C8"], "bonds_to_break": ["O111–H112"]}, "outcome": "One saddle was found on the path.", "values": [{"quantity": "barrier", "definition": "The energy of the saddle less that of the adsorbed complex. The path itself starts 0.05 eV above the latter, and no barrier between those two was calculated.", "eV": {"r²SCAN+rVV10": 0.14, "HSE06-D3(BJ)": 0.14, "rev-vdW-DF2": 0.09, "RPBE": 0.06, "ωB97M-V": 0.19}, "agreement": "The slab's 4 methods with dispersion span 0.10 eV, or 71% of r²SCAN+rVV10's value.", "zero_point_term_to_add_eV": {"r²SCAN+rVV10": -0.1}}, {"quantity": "saddle's energy from the gas", "definition": "The energy of the saddle less that of the reactants apart. It's negative where the saddle lies below the gas's level.", "eV": {"r²SCAN+rVV10": -0.95, "HSE06-D3(BJ)": -0.93, "rev-vdW-DF2": -0.8, "RPBE": -0.33, "ωB97M-V": -0.92}, "agreement": "The slab's 4 methods with dispersion agree on the sign, and span 0.15 eV, or 16% of r²SCAN+rVV10's value. RPBE, without dispersion, has the same sign as r²SCAN+rVV10.", "zero_point_term_to_add_eV": {"r²SCAN+rVV10": 0.03}}, {"quantity": "reverse barrier", "definition": "The energy of the saddle less that of the path's end.", "eV": {"r²SCAN+rVV10": 3.07, "HSE06-D3(BJ)": 3.03, "rev-vdW-DF2": 2.93, "RPBE": 2.88, "ωB97M-V": 3.16}, "agreement": "The slab's 4 methods with dispersion span 0.23 eV, or 7% of r²SCAN+rVV10's value.", "zero_point_term_to_add_eV": {"r²SCAN+rVV10": -0.08}}, {"quantity": "adsorption energy", "definition": "The energy of the adsorbed complex less that of the reactants apart. It's negative where the gas binds. In that state Si9–O111 formed already, though none of the step's bonds has parted. Only places near the reacting sites were searched.", "eV": {"r²SCAN+rVV10": -1.09, "HSE06-D3(BJ)": -1.07, "rev-vdW-DF2": -0.89, "RPBE": -0.38, "ωB97M-V": -1.11}, "agreement": "The slab's 4 methods with dispersion agree on the sign, and span 0.22 eV, or 20% of r²SCAN+rVV10's value. RPBE, without dispersion, has the same sign as r²SCAN+rVV10.", "zero_point_term_to_add_eV": {"r²SCAN+rVV10": 0.13}}, {"quantity": "reaction energy", "definition": "The energy of the path's end less that of the reactants apart. It's negative where the step releases energy. The product is the minimum in which this path ends, and may not be the lowest.", "eV": {"r²SCAN+rVV10": -4.02, "HSE06-D3(BJ)": -3.96, "rev-vdW-DF2": -3.74, "RPBE": -3.21, "ωB97M-V": -4.08}, "agreement": "The slab's 4 methods with dispersion agree on the sign, and span 0.34 eV, or 8% of r²SCAN+rVV10's value. RPBE, without dispersion, has the same sign as r²SCAN+rVV10.", "zero_point_term_to_add_eV": {"r²SCAN+rVV10": 0.11}}], "rate_constants": {"about": "log₁₀ of rates in s⁻¹ over one saddle at one site, by harmonic transition-state theory. Each takes its method's energies, and r²SCAN+rVV10's quantum vibrations of the atoms that the zero-point terms cover, with those under 50 cm⁻¹ raised to that. The spread is that of the methods with dispersion. It isn't the whole error, since tunnelling, other paths, anharmonic motion and the other atoms' entropy are left out. None is given where a barrier is too low for the theory, or from a molecule that the method binds by under 3kT. They haven't been checked against measurements, and aren't rates of growth or etching.", "tables": [{"of": "From the gas over the saddle. It's for a free site and an ideal gas at 1 Torr, and holds while adsorbed molecules mostly desorb again. None is given where they would mostly fill the site.", "rates": [{"celsius": 1350, "log10_per_second": {"r²SCAN+rVV10": null, "HSE06-D3(BJ)": null, "rev-vdW-DF2": 4.6, "RPBE": 3.1, "ωB97M-V": null}}, {"celsius": 1600, "log10_per_second": {"r²SCAN+rVV10": 4.8, "HSE06-D3(BJ)": 4.7, "rev-vdW-DF2": 4.4, "RPBE": 3.1, "ωB97M-V": 4.7}, "spread_in_decades": 0.4}]}, {"of": "From the adsorbed complex over the saddle. The molecule can desorb instead, so this doesn't rank gases by how readily they react.", "rates": [{"celsius": 1100, "log10_per_second": {"r²SCAN+rVV10": null, "HSE06-D3(BJ)": null, "rev-vdW-DF2": null, "RPBE": null, "ωB97M-V": 12.4}}, {"celsius": 1350, "log10_per_second": {"r²SCAN+rVV10": 12.6, "HSE06-D3(BJ)": 12.6, "rev-vdW-DF2": null, "RPBE": null, "ωB97M-V": 12.5}}, {"celsius": 1600, "log10_per_second": {"r²SCAN+rVV10": 12.7, "HSE06-D3(BJ)": 12.6, "rev-vdW-DF2": null, "RPBE": null, "ωB97M-V": 12.5}}]}, {"of": "Backwards from the path's end over the saddle.", "rates": [{"celsius": 1100, "log10_per_second": {"r²SCAN+rVV10": 1.9, "HSE06-D3(BJ)": 2.1, "rev-vdW-DF2": 2.4, "RPBE": 2.6, "ωB97M-V": 1.6}, "spread_in_decades": 0.8}, {"celsius": 1350, "log10_per_second": {"r²SCAN+rVV10": 3.6, "HSE06-D3(BJ)": 3.8, "rev-vdW-DF2": 4.1, "RPBE": 4.2, "ωB97M-V": 3.3}, "spread_in_decades": 0.8}, {"celsius": 1600, "log10_per_second": {"r²SCAN+rVV10": 4.9, "HSE06-D3(BJ)": 5.0, "rev-vdW-DF2": 5.3, "RPBE": 5.4, "ωB97M-V": 4.6}, "spread_in_decades": 0.7}]}]}, "notes": ["In the potential, 1 of the 10 paths that were found reached the product with no saddle."], "states": {"about": "All of these are r²SCAN+rVV10's, unless a key names another method. An atom's number is its place in the cell, and a bonded neighbour is any atom within about 1.3 times the sum of the covalent radii, which at a saddle can be a mere contact. Energies count from the surface before the step, with any arriving gas far away. An imaginary wavenumber is from DFT's curvature along a direction that the optimiser's model gave, so its size is a lower limit. Stiff vibrations are the harmonic ones above 1300 cm⁻¹, of the atoms around the reacting bonds alone. A slab's gap and edges are those of the whole thin slab at its k-points, surface states and underside included, so they aren't the material's own. Those points omit Γ, so they can overstate even the slab's gap, and serve only to compare states. Where a molecule has no bound empty level, its LUMO is a state of its box. The dipole is the whole cell's, and is positive where its positive end is on top.", "in_order": [{"state": "the surface before the step", "is": "a minimum", "stiff_vibrations_per_cm": [2137, 2200, 3044], "bonded_neighbours_Å": {"C8": "Si9 1.73, Si6 1.82, Si26 1.84", "Si9": "C8 1.73, C11 1.83, C23 1.83"}, "bader_charges_e": {"C8": -2.76, "Si9": 2.71}, "gap_eV": {"r²SCAN+rVV10": 2.04, "HSE06-D3(BJ)": 2.71}, "band_edges_from_the_vacuum_eV": {"r²SCAN+rVV10": {"highest_filled": -5.06, "lowest_empty": -3.02}, "HSE06-D3(BJ)": {"highest_filled": -5.43, "lowest_empty": -2.73}}, "dipole_e_Å": -0.06}, {"state": "the arriving gas", "is": "a molecule of H₂O", "lengths_Å": {"O111–H112": 0.96}, "stiff_vibrations_per_cm": [1642, 3812, 3915], "bonded_neighbours_Å": {"O111": "H112 0.96, H113 0.96", "H112": "O111 0.96"}, "bader_charges_e": {"O111": -1.14, "H112": 0.57}, "homo_lumo_gap_eV": {"r²SCAN+rVV10": 7.22, "HSE06-D3(BJ)": 7.97}}, {"state": "the adsorbed complex", "is": "a minimum off the path, the lowest that was found with the gas whole, which may lie at another site", "energy_eV": -1.09, "lengths_Å": {"O111–H112": 0.98, "O111–Si9": 1.89, "H113–Si9": 2.33}, "stiff_vibrations_per_cm": [1566, 1974, 2184, 3048, 3512, 3599], "bonded_neighbours_Å": {"Si9": "C8 1.75, C11 1.84, C23 1.86, O111 1.89", "O111": "H112 0.98, H113 0.98, Si9 1.89", "H112": "O111 0.98", "H113": "O111 0.98"}, "bader_charges_e": {"Si9": 2.96, "O111": -1.3, "H112": 0.63, "H113": 0.64, "sum over the atoms from the gas": -0.04}, "gap_eV": {"r²SCAN+rVV10": 3.0, "HSE06-D3(BJ)": 3.54}, "dipole_e_Å": 0.2}, {"state": "the path's start", "is": "a minimum", "energy_eV": -1.04, "lengths_Å": {"O111–Si9": 1.93, "H112–C8": 2.44, "O111–H112": 0.98}}, {"state": "the saddle", "is": "a saddle", "energy_eV": -0.95, "lengths_Å": {"O111–Si9": 1.87, "H112–C8": 1.76, "O111–H112": 1.09}, "angles_deg": {"H112–O111–Si9": 77, "O111–H112–C8": 124}, "imaginary_wavenumber_per_cm": 624, "stiff_vibrations_per_cm": [1375, 2039, 2115, 2164, 3029, 3749], "bonded_neighbours_Å": {"C8": "Si9 1.78, Si6 1.83, Si26 1.84", "Si9": "C8 1.78, C23 1.84, C11 1.84, O111 1.87", "O111": "H113 0.97, H112 1.09, Si9 1.87", "H112": "O111 1.09"}, "bader_charges_e": {"C8": -2.76, "Si9": 2.96, "O111": -1.31, "H112": 0.57, "sum over the atoms from the gas": -0.14}, "gap_eV": {"r²SCAN+rVV10": 3.39, "HSE06-D3(BJ)": 3.95}, "dipole_e_Å": 0.25}, {"state": "the path's end", "is": "a minimum", "energy_eV": -4.02, "lengths_Å": {"O111–Si9": 1.66, "H112–C8": 1.1, "O111–H112": 3.1}, "stiff_vibrations_per_cm": [2135, 2147, 3011, 3032, 3854], "bonded_neighbours_Å": {"C8": "H112 1.10, Si9 1.86, Si6 1.87, Si26 1.88", "Si9": "O111 1.66, C8 1.86, C11 1.86, C23 1.87", "O111": "H113 0.96, Si9 1.66", "H112": "C8 1.10"}, "bader_charges_e": {"C8": -2.22, "Si9": 3.03, "O111": -1.43, "H112": 0.02, "sum over the atoms from the gas": -0.82}, "gap_eV": {"r²SCAN+rVV10": 3.96, "HSE06-D3(BJ)": 4.54}, "dipole_e_Å": 0.14}]}, "structures": {"about": "Positions in Å of the reacting groups and the atoms that hold them, with the vacuum along +z. The slab is periodic in its plane, so two bonded atoms may be printed a cell apart. The minima and saddles are r²SCAN+rVV10's.", "the path's start": "Si6 6.23 2.59 13.33; C8 6.21 4.41 13.33; Si9 4.60 5.08 13.17; C11 4.46 6.92 13.30; C23 3.53 4.40 11.83; Si26 7.10 5.03 11.86; O111 3.92 4.55 14.90; H112 4.79 4.34 15.30; H113 3.51 5.28 15.40", "the saddle": "Si6 6.22 2.57 13.32; C8 6.20 4.40 13.33; Si9 4.57 5.08 13.17; C11 4.46 6.92 13.29; C23 3.52 4.40 11.82; Si26 7.11 5.03 11.87; O111 4.25 4.55 14.93; H112 5.33 4.50 14.85; H113 3.97 5.26 15.53", "the path's end": "Si6 6.22 2.53 13.33; C8 6.19 4.39 13.31; Si9 4.45 5.05 13.33; C11 4.47 6.92 13.31; C23 3.55 4.40 11.83; Si26 7.11 5.04 11.80; O111 3.67 4.53 14.70; H112 6.72 4.75 14.20; H113 4.11 4.73 15.53"}, "run_times": ["relaxations with the learned potential PET-MAD and D3(BJ) (110 atoms): 23 s on 8 vCPUs (AMD EPYC).", "search for the step's paths with the learned potential PET-MAD and D3(BJ) (113 atoms): 1,468 s on 16 vCPUs (AMD EPYC).", "r²SCAN+rVV10 relaxation in our DFT code, with the learned potential PET-MAD choosing the steps, 4 runs (110 to 113 atoms): 48 to 269 s each on 16 vCPUs (AMD EPYC, AMD EPYC 9755, Intel Xeon).", "r²SCAN+rVV10 single point in our DFT code, with a search for lower electronic states, 7 runs (110 to 113 atoms): 69 to 151 s each on 16 vCPUs (AMD EPYC, Intel Xeon).", "r²SCAN+rVV10 relaxation of a molecule in our DFT code, with the learned potential PET-MAD choosing the steps (3 atoms): 17 s on 8 vCPUs (AMD EPYC).", "r²SCAN+rVV10 single point of a molecule in our DFT code, with a search for lower electronic states (3 atoms): 13 s on 8 vCPUs (AMD EPYC).", "r²SCAN+rVV10 search for saddles and their ends in our DFT code, with the learned potential PET-MAD choosing the steps, 2 runs (113 atoms): 253 to 727 s each on 16 vCPUs (AMD EPYC, Intel Xeon).", "rev-vdW-DF2 single point of a molecule in our DFT code, with a search for lower electronic states (3 atoms): 9 s on 8 vCPUs (AMD EPYC).", "RPBE single point of a molecule in our DFT code, with a search for lower electronic states (3 atoms): 5 s on 8 vCPUs (AMD EPYC).", "HSE06-D3(BJ) single point of a molecule in our DFT code, with a search for lower electronic states (3 atoms): 10 s on 8 vCPUs (AMD EPYC).", "ωB97M-V single point of a molecule in our DFT code, with a search for lower electronic states (3 atoms): 30 s on 8 vCPUs (AMD EPYC).", "rev-vdW-DF2 single point in our DFT code, with a search for lower electronic states (110 atoms): 80 s on 16 vCPUs (Intel Xeon).", "RPBE single point in our DFT code, with a search for lower electronic states (110 atoms): 50 s on 16 vCPUs (AMD EPYC).", "HSE06-D3(BJ) single point in our DFT code, with a search for lower electronic states (110 atoms): 324 s on 16 vCPUs (AMD EPYC).", "ωB97M-V single point in our DFT code, with a search for lower electronic states (110 atoms): 2,030 s on 16 vCPUs (Intel Xeon).", "rev-vdW-DF2 single points on 3 structures in our DFT code, with a search for lower electronic states (113 atoms): 210 s on 16 vCPUs (Intel Xeon).", "RPBE single points on 3 structures in our DFT code, with a search for lower electronic states (113 atoms): 441 s on 16 vCPUs (Intel Xeon).", "HSE06-D3(BJ) single points on 3 structures in our DFT code, with a search for lower electronic states (113 atoms): 2,302 s on 16 vCPUs (Intel Xeon).", "ωB97M-V single points on 3 structures in our DFT code, with a search for lower electronic states (113 atoms): 9,507 s on 16 vCPUs (Intel Xeon).", "r²SCAN+rVV10 force constants by finite differences in our DFT code, 4 runs (110 to 113 atoms): 538 to 901 s each on 16 vCPUs (AMD EPYC, Intel Xeon).", "r²SCAN+rVV10 force constants by finite differences in our DFT code (3 atoms): 33 s on 8 vCPUs (AMD EPYC)."]}